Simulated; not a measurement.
{"property": "core-level binding energies and their shifts (XPS)", "surface": "hydroxylated wurtzite ZnO(0001), with 5.6 bridging OH per nm²", "species": "What this step leaves on the surface.", "step": "First ligand exchange, on hydroxylated wurtzite ZnO(0001), with 5.6 bridging OH per nm²: SiH₂Cl₂ binds at O–H and loses Cl as HCl", "equation": "O–H* + SiH₂Cl₂ → O–SiH₂Cl* + HCl", "notation": "A star marks what is bound to the surface.", "molecules": ["SiH₂Cl₂, dichlorosilane (DCS)", "HCl, hydrogen chloride"], "structure_from": "r²SCAN+rVV10 in our DFT code relaxed it, after a search with a learned potential. In that functional the step's energy is -0.76 eV, where a negative one is downhill. That doesn't show that the step occurs, and the product may have lower forms.", "series": ["Core levels after a step on several surfaces: SiH₂Cl₂ binds at X–H and loses Cl as HCl, changing the surface", "Core levels after a step on hydroxylated wurtzite ZnO(0001), with 5.6 bridging OH per nm²: SiH₂L₂ binds at O–H and loses L as HL, changing the ligand L", "Core levels after a step on hydroxylated wurtzite ZnO(0001), with 5.6 bridging OH per nm²: a precursor of Si binds at O–H and loses Cl as HCl, changing the rest of the precursor"], "slab": "The slab was cut from the bulk crystal, with 4 bilayers, of which the lowest 2 are held. It has one OH for every two top Zn, at places that were sought with the learned potential PET-MAD and ranked in r²SCAN+rVV10. Its back has H on half of the O, which fills its bands. Here its cell has 54 O, 48 Zn, 13 H, Si and Cl in all, on 1.08 nm², which makes 0.92 of the added species per nm². The slab is undoped, so the field of the crystal's spontaneous polarisation isn't screened by carriers.", "definition": "A binding energy is the energy that takes one electron out of that atom's core shell, with the other electrons relaxed and the nuclei held, as in the main line of an X-ray photoelectron spectrum (XPS). It counts from the clean face's vacuum level, with the substrate's own lines held where they are on the clean face, as spectra are aligned in practice. A measured spectrum counts from the sample's Fermi level, and so lies several eV lower, so it's the distances between the lines here, the substrate's included, that compare with one. A shift is this line less the other, so that a positive one is a higher binding energy. Its initial-state part is the change in the depth of the shell's Kohn–Sham level without a hole, and its final-state part is the rest, which is negative where the hole is better screened. Satellites, multiplets and vibrations are left out.", "method": "Plane-wave PAW DFT in VASP 6.6.1, in r²SCAN, HSE06 and PBEsol, all on that one structure, with a cutoff of 450 eV, real-space projectors, Gaussian smearing of 0.05 eV, the Γ point, and the Coulomb kernel cut off across the vacuum. The PAW files are O, Zn, H, Si_GW and Cl_GW. Each energy is the difference of two self-consistent total energies, with and without the hole (ΔSCF). The hole is spherical and has no spin, and the rest of the core is frozen. The runs have no spin. The electron leaves the slab. Our own classical correction turns the thin slab, with a hole in every cell, into a thick solid with one hole. It treats the hole as a charge in a layered dielectric (after Komsa and Pasquarello, Phys. Rev. Lett. 110, 095505, 2013), whose permittivity is the slab's own answer to a field in r²SCAN. With a hole the bands' fillings are held, with few or no empty bands, so VASP's warnings of too few bands and of their order are expected. The energy is minimised until a step gains under 3 meV, or for at most 16 steps (twice, if those still gain over 30), in PBEsol from the ground state's orbitals, and then in each other functional from the last one's. That aims at the state which grows out of the ground state, though where the hole pulls an empty level down, electrons can drift into it. Charges are Bader's, from critic2, and count the hole's own. They're only a rough guide to a shift, since a hole makes its atom's basin swell, and the border between two atoms of one element moves easily. So a species' gain of Bader electrons overstates what the hole draws from the slab, most of all where its atom is bonded to the surface. A bond here is a distance within about 0.4 Å of the sum of two covalent radii. For H that is 0.3 Å, so a line's fragment may be named without an H that bridges to the surface.", "scale": "The calculation gives only differences, so each functional is made to match one measured line of each element, which no shift depends on: Si 2p3/2 at 107.1 eV in SiH4 gas (our estimate from the 107.3 eV that Ozaki et al., 2016 give for Si 2p, which we take for the doublet's centre); Cl 2p3/2 at 207.39 eV in HCl gas (as given by Beach, 1985); O 1s at 539.9 eV in H2O gas (as given by Ozaki et al., 2016); Zn 2p3/2 at 1021.8 eV from the Fermi level in zinc (as given by the X-Ray Data Booklet), with HSE06 made to match r²SCAN on ZnMe2 gas instead. ", "known_errors": "Our lab check was on OH, water and small molecules on oxides, half of them on TiO₂. r²SCAN missed 14 measured shifts between two lines of one element in one sample by 0.30 eV on average, or 11% of their mean size (HSE06 by 0.31 eV and PBEsol by 0.29 eV), and by 1.1 at most, and had the right sign in 14 of the 14 of 0.2 eV or more. It missed 4 distances between lines of unlike elements by 0.34 eV on average, or 0.16% (HSE06 by 0.26 eV and PBEsol by 0.53 eV), and by 0.5 at most. That met our own marks. It had no case like this one, with such a species on this sort of substrate, so these values' errors may be larger. The scale of Zn is set in a metallic crystal, and carries over to other materials less well. On such scales r²SCAN's binding energies of gases were off from measurements by -0.1 to +0.1 eV for Sn, -1.2 to -0.3 eV for Ti, -1.1 to -0.3 eV for Cr, +0.3 to +0.4 eV for Fe and +0.2 to +0.9 eV for Co (at most 0.3%), and no other element was tested. A distance between such a line and another element's has that error too, and shifts between like compounds should be surer. On the molecules by which we chose the PAW files, r²SCAN's shifts differed on average from those of all-electron PySCF, whose whole core relaxes, by 0.18 eV for Si (7%; 6 molecules; 0.11 eV in the final-state part alone), 0.09 eV for Cl (3%; 7 molecules; 0.03 eV in the final-state part alone), 0.03 eV for O (2%; 8 molecules; 0.05 eV in the final-state part alone) and 0.14 eV for Zn (6%; 3 molecules; 0.29 eV in the final-state part alone). In tests on a few insulators and semiconductors, a line moved by 0.03 eV on average and 0.16 at most with the holes twice as far apart, at the same coverage (21 holes, in PBEsol); by 0.03 eV on average and 0.10 at most with a thicker slab (9 holes, in PBEsol); by 0.01 eV on average and 0.08 at most with a finer k-mesh (15 holes, in PBEsol); by 0.03 eV on average and 0.13 at most with a cutoff of 600 eV and exact projectors (9 holes, in r²SCAN). Between our thin slabs of one compound, the distance of the substrate's own lines from each other varies by up to about 0.4 eV (0.7 in SrTiO₃). No shift of a surface species from a free molecule was checked against measurements, and such a one also has the error of the face's vacuum level. The lines are for this coverage, and include the field of the species in the other cells. In three PBEsol tests outside metals, a quarter of the coverage moved a line by 0.14 to 0.37 eV, or 14 to 27% of the species' change to the vacuum level. A line also depends on its structure: bonds 0.02 Å shorter moved one molecule's Hf 4f by 0.22 eV.", "doubts_on_the_structure": ["Each line's atom is described by its bonds in the structure that was used."], "substrate": {"about": "Its own lines are of a hole on one atom near the clean slab's middle, which is only 5 Å under its outermost atoms, moved by their initial-state shifts to the mean of that element's atoms there.", "doubt": "This polar slab has a field of its own, which tilted the inner levels by about 0.14 eV a bilayer in a PBEsol test of one ending. That lowers the top's lines against the substrate's own by roughly 0.2 eV, which isn't taken out, and can be most of a shift.", "binding_energy_eV": {"Zn 2p3/2": {"r²SCAN": 1024.07, "HSE06": 1024.06, "PBEsol": 1024.09}, "O 1s": {"r²SCAN": 533.28, "HSE06": 533.11, "PBEsol": 533.52}}, "standard_deviation_of_those_atoms'_levels_in_r²SCAN_eV": {"Zn": 0.13, "O": 0.07}, "electronic_permittivity_in_the_slab's_middle_in_r²SCAN": 4.6, "change_of_the_vacuum_level_from_the_clean_face's_in_r²SCAN_eV": 0.62}, "lines": [{"line": "Si 2p3/2", "atom": "Si1", "which_is": "Si in ClH2Si, bonded to 2 H and Cl, and to O of the surface", "atoms_like_it_with_itself": 1, "bond_lengths_ang": {"H": [1.49, 1.49], "Cl": [2.11], "surface O": [1.59]}, "height_over_the_clean_face's_outermost_heavy_atom_ang": 1.6, "binding_energy_eV": {"r²SCAN": 105.43, "HSE06": 105.52, "PBEsol": 105.25}, "shifts": [{"from": "free SiH2Cl2's Si bonded to 2 H and 2 Cl", "eV": {"r²SCAN": -3.42, "HSE06": -3.36, "PBEsol": -3.48}, "initial-state_part_in_r²SCAN_eV": -2.16, "final-state_part_in_r²SCAN_eV": -1.26}], "in_r²SCAN": {"bader_charge_without_and_with_the_hole_e": [2.83, 2.29], "species'_gain_of_bader_electrons_with_the_hole": 0.35, "correction_for_the_hole's_images_already_included_eV": 3.26}}, {"line": "Cl 2p3/2", "atom": "Cl2", "which_is": "Cl in ClH2Si, bonded to Si", "atoms_like_it_with_itself": 1, "bond_lengths_ang": {"Si": [2.11]}, "height_over_the_clean_face's_outermost_heavy_atom_ang": 1.5, "binding_energy_eV": {"r²SCAN": 203.57, "HSE06": 203.59, "PBEsol": 203.46}, "shifts": [{"from": "free SiH2Cl2's Cl bonded to Si", "eV": {"r²SCAN": -2.89, "HSE06": -2.85, "PBEsol": -2.99}, "initial-state_part_in_r²SCAN_eV": -1.4, "final-state_part_in_r²SCAN_eV": -1.49}], "in_r²SCAN": {"bader_charge_without_and_with_the_hole_e": [-0.79, -0.02], "species'_gain_of_bader_electrons_with_the_hole": 0.16, "correction_for_the_hole's_images_already_included_eV": 3.26}}, {"line": "O 1s", "atom": "O3", "which_is": "surface O bonded to Zn, and to Si of the species", "atoms_like_it_with_itself": 1, "bond_lengths_ang": {"Zn": [2.09], "species Si": [1.59]}, "height_over_the_clean_face's_outermost_heavy_atom_ang": 0.1, "binding_energy_eV": {"r²SCAN": 534.12, "HSE06": 534.07, "PBEsol": 534.19}, "shifts": [{"from": "the substrate's own line", "eV": {"r²SCAN": 0.84, "HSE06": 0.95, "PBEsol": 0.67}, "initial-state_part_in_r²SCAN_eV": 0.15, "final-state_part_in_r²SCAN_eV": 0.69}], "in_r²SCAN": {"bader_charge_without_and_with_the_hole_e": [-1.51, -0.9], "correction_for_the_hole's_images_already_included_eV": 3.09}}], "agreement_of_the_functionals": {"shifts_whose_sign_they_agree_on": 3, "shifts_whose_sign_they_disagree_on": 0, "their_mean_span": "0.18 eV, or 8% of the shifts' mean size"}, "clean_face's_top_atoms'_binding_energies_in_r²SCAN_eV": ["O bonded to H and 3 Zn, 0.0 Å deep: 534.63", "O bonded to 4 Zn, 1.7 Å deep: 533.29", "O bonded to 4 Zn, 2.1 Å deep: 533.06"], "structure": {"about": "In Å, with z along the outward normal. The atoms with lines are numbered, and the rest of the species and the slab's nearest atoms follow.", "cell_ang": [[11.174, 0.0, 0.0], [-5.587, 9.677, 0.0], [0.0, 0.0, 24.0]], "atoms": ["Si1 0.00 0.00 0.00", "Cl2 -1.80 -1.09 -0.13", "O3 0.55 0.33 -1.45", "H 0.89 -0.87 0.81", "H -0.37 1.20 0.80", "Zn -0.83 0.37 -3.02", "Zn 1.77 -1.28 -2.78", "H 0.70 -2.85 -0.66", "Zn 1.76 2.04 -2.78", "O 0.03 -1.24 -3.69", "O 0.03 1.97 -3.69", "H 0.67 3.45 -0.66", "O 2.82 0.38 -3.26", "O 0.82 -2.84 -1.61", "O 0.79 3.54 -1.61", "Zn -3.83 -1.23 -2.69", "H -4.89 0.36 -0.64", "Zn -0.80 -2.84 -2.95"]}, "run_times": ["the ground state of a slab in VASP, in PBEsol and then r²SCAN and then HSE06, with its answer to a field (117 atoms): 2,868 s on 16 vCPUs (AMD EPYC).", "a core hole of a slab in VASP, in PBEsol and then r²SCAN and then HSE06, 3 runs (117 atoms): 1,391 to 1,684 s each on 16 vCPUs (AMD EPYC)."]}